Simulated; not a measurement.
{"formula": "Ba2LaVO6", "space_group": "Fm-3m", "property": "band gap", "method": {"name": "HSE06, without phonons or spin–orbit coupling, but for the values that name the coupling", "program": "dft", "known_error": "In our tests on 25 oxides of early transition metals to which it gave 2 to 4 eV, HSE06 missed the measured gap, mostly an edge of absorption, by 0.4 eV on average, and was usually too wide."}, "structure": {"cell": {"a": 8.476}, "sites": [["Ba", "8c", 0.25, 0.25, 0.25], ["La", "4a", 0, 0, 0], ["V", "4b", 0.5, 0.5, 0.5], ["O", "24e", 0.2774, 0, 0]], "relaxed_in": "r²SCAN", "starting_structure": "a calculated one from the Materials Project"}, "values": {"band_gap_eV": 2.92, "gap_type": "indirect", "valence_top_at": "Γ", "conduction_bottom_at": "X", "least_direct_gap_eV": 2.97, "least_direct_gap_at": "X", "band_gap_with_spin_orbit_eV": 2.92}, "ground_state": {"method": "r²SCAN", "program": "dft", "energy_above_hull_meV_per_atom": 157, "band_gap_eV": 1.88, "magnetic_order": "none"}, "notes_on_the_results": {"notes": ["Spin–orbit coupling doesn't change the gap in r²SCAN on this structure, and so is taken not to change HSE06's."]}, "run_times": {"this_property": ["HSE06 single point (10 atoms, 4×4×4 k-mesh): 9 s on 16 vCPUs (AMD EPYC).", "r²SCAN+SOC single point with band energies (10 atoms, 4×4×4 k-mesh, with a search for the band edges over many further k-points): 5 s on 16 vCPUs (AMD EPYC).", "Together these used 3.7 vCPU-minutes.", "Of these, the runs added for a study of the band edges with spin–orbit coupling (methods run: r²SCAN+SOC) used 80 vCPU-seconds.", "A calculation may also rest on runs that weren't added for it."]}}